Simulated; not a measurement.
{"formula": "Zr3Ru2Zn", "space_group": "P4/mmm", "property": "relaxed structure and formation energy", "method": {"name": "r²SCAN", "program": "dft", "known_error": "On alloys and other crystals with few anions or none in our tests, it missed measured formation enthalpies by 0.05 eV per atom and volumes by 1.5% on average. Its competing phases and elements may have used any of our builds. Put on one zero, their energies agreed within 0.13 meV per atom in nine of ten, but about one magnetic run in fifty ended in another state."}, "notes": ["A learned potential took the relaxation's first steps, and DFT finished it. No distortion of lower symmetry was looked for, except any that an order of spins or orbitals brings, so the crystal may be unstable against one.", "The hull is built from a list of measured and predicted phases of these elements, in the same method. Most of those were relaxed by a learned potential and then loosely by DFT, which in a few left the potential's cell as it was.", "In our tests the cohesive energies of 22 transition metals missed by 0.4 eV per atom on average, and a compound carries its elements' errors in proportion.", "The states at the Fermi level are averaged over about 0.1 eV.", "A label such as Zr1 counts that element's sites, in the structure's order.", "The formation energy is relative to ω-Zr (lower in r²SCAN than its usual form), hcp Ru and hcp Zn.", "Our list of phases has no other structure of this formula, so none was compared."], "values": {"formation_energy_eV_per_atom": -0.575, "energy_above_hull_meV_per_atom": 12, "cohesive_energy_eV_per_atom": 5.76, "band_gap_eV": 0.0, "states_at_fermi_level_per_eV_per_atom": 0.23, "unenhanced_sommerfeld_coefficient_mJ_per_K2_per_mol_of_atoms": 0.53, "density_g_per_cm3": 8.48, "volume_Å3_per_atom": 17.65, "magnetic_order": "none", "dimensions_of_bonding": 3, "is_polar": false, "nearest_neighbours_Å": {"Zr–Ru": 2.82, "Zr–Zn": 2.87}, "neighbours": {"Zr1": "8 Ru at 2.83 Å and 6 Zr (2 at 3.23 and 4 at 3.28 Å)", "Zr2": "4 Ru at 2.82 Å, 4 Zn at 2.87 Å and 6 Zr (1 at 3.23, 4 at 3.28 and 1 at 3.39 Å)", "Ru": "8 Zr (4 at 2.82 and 4 at 2.83 Å), 5 Ru (1 at 3.26 and 4 at 3.28 Å) and 1 Zn at 3.30 Å", "Zn": "8 Zr at 2.87 Å, 4 Zn at 3.28 Å and 2 Ru at 3.30 Å"}, "lowest_mixture_of_other_formulas": [{"formula": "ZrRu", "space_group": "Pm-3m", "share_of_atoms": 0.667, "formation_energy_eV_per_atom": -0.72, "structure_is_from": "the Materials Project"}, {"formula": "ZrZn", "space_group": "Pm-3m", "share_of_atoms": 0.333, "formation_energy_eV_per_atom": -0.322, "structure_is_from": "the Materials Project"}], "energy_above_that_mixture_meV_per_atom": 12}, "structure": {"cell": {"a": 3.278, "c": 9.856}, "sites": [["Zr", "1a", 0, 0, 0], ["Zr", "2g", 0, 0, 0.328], ["Ru", "2h", 0.5, 0.5, 0.1652], ["Zn", "1d", 0.5, 0.5, 0.5]], "relaxed_in": "r²SCAN", "before_relaxation": {"source": "a calculated one from the Open Quantum Materials Database", "space_group": "P4/mmm", "cell": {"a": 3.289, "c": 9.904}, "sites": [["Zr", "1a", 0, 0, 0], ["Zr", "2g", 0, 0, 0.3282], ["Ru", "2h", 0.5, 0.5, 0.1661], ["Zn", "1d", 0.5, 0.5, 0.5]]}}, "notes_on_the_results": {"notes": ["No lower state came from starting with parallel spins.", "It has no gap, as the valence and conduction bands overlap, by at least 0.64 eV."]}, "run_times": {"relaxation_and_ground_state": ["The learned potential PET-MAD, first guess at the structure, which DFT may not use (6 atoms): 13 s on 4 vCPUs (AMD EPYC).", "r²SCAN single point, 5 runs (6 atoms): from 7 s (100 k-points, spin-polarised) to 13 s (864 k-points) on 4 vCPUs (AMD EPYC), summing to 45 s.", "r²SCAN relaxation (6 atoms, 384 k-points, 5 steps): 13 s on 4 vCPUs (AMD EPYC).", "r²SCAN single point with band energies, 3 runs (6 atoms, 432 k-points): from 9 s (bands at 45 k-points) to 16 s (bands at 205 k-points) on 4 vCPUs (AMD EPYC), summing to 35 s.", "r²SCAN single point with band energies (6 atoms, 432 k-points, bands at 628 k-points): 8 s on 16 vCPUs (AMD EPYC).", "Together these used 9.2 vCPU-minutes."]}}